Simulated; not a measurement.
{"formula": "MnVS4", "space_group": "P2/m", "property": "magnetic ground state among collinear orders", "method": {"name": "r²SCAN+rVV10", "program": "dft", "known_error": "On metals of V to Ni other than oxides and halides in our tests, it told rightly whether a magnet has a net moment or is an antiferromagnet in 82 of 96, made strong magnets' net moments 14% too large on average, and gave moments to 13 of 22 that have no magnetic order. Its competing phases and elements may have used any of our builds. Put on one zero, their energies agreed within 0.13 meV per atom in nine of ten, but about one magnetic run in fifty ended in another state."}, "notes": ["The moments are spins alone, and a site's is that within a sphere whose radius is about 0.4 of its atom's shortest bond.", "A label such as S1 counts that element's sites, in the structure's order.", "The polarisation is averaged over about 0.1 eV.", "Moments that are too large can reverse the polarisation's sign, as they do in iron.", "In our tests, without rVV10, r²SCAN made most magnetic metals' net moments too large, a few by over half. A weak moment can be several times too large, and even a large one may not be real.", "Without a U, r²SCAN+rVV10 can turn an insulating sulfide or selenide with moments into a metal, as r²SCAN did GaV₄S₈ in our tests, though most such metals had no gap in HSE06 either."], "caution": "Some of these results are doubtful; see the notes after them.", "values": {"magnetic_order": "ferromagnetic", "kind_of_order_is_decided_in_this_method": false, "net_moment_μB_per_formula_unit": 4.01, "magnetisation_T": 0.43, "site_moments_μB": {"Mn": 3.08, "V": 1.18, "S1": -0.15, "S2": -0.12}, "spin_polarisation_at_fermi_level_percent": 91, "list_of_orders": [{"order": "parallel spins", "energy_meV_per_magnetic_atom": 0}, {"order": "spins opposed in none of the Mn–Mn pairs at 3.30 Å, none of the Mn–V pairs at 3.35 Å and all of the Mn–Mn pairs at 5.59 Å", "energy_meV_per_magnetic_atom": 3.3}, {"order": "spins opposed in half of the Mn–Mn pairs at 3.30 Å, 1/4 of the Mn–V pairs at 3.35 Å and half of the Mn–Mn pairs at 5.59 Å", "energy_meV_per_magnetic_atom": 63}, {"order": "Mn opposed to V (spins opposed in none of the Mn–Mn pairs at 3.30 Å, all of the Mn–V pairs at 3.35 Å and none of the Mn–Mn pairs at 5.59 Å)", "energy_meV_per_magnetic_atom": 69}, {"order": "spins opposed in all of the Mn–Mn pairs at 3.30 Å, half of the Mn–V pairs at 3.35 Å and all of the Mn–Mn pairs at 5.59 Å", "energy_meV_per_magnetic_atom": 79}]}, "structure": {"cell": {"a": 5.841, "b": 3.302, "c": 5.586, "beta": 89.76}, "sites": [["Mn", "1a", 0, 0, 0], ["V", "1e", 0.5, 0.5, 0], ["S", "2m", 0.3303, 0, 0.7558], ["S", "2n", 0.164, 0.5, 0.2398]], "relaxed_in": "r²SCAN+rVV10", "starting_structure": "a calculated one from the Alexandria database"}, "ground_state": {"method": "r²SCAN+rVV10", "program": "dft", "energy_above_hull_meV_per_atom": 32}, "notes_on_the_results": {"notes": ["By their coarse meshes of k-points, the list's energies can be several meV off.", "The crystal's relaxation moved far from the starting structure.", "The magnetic order is undecided, since the lowest states are too close to rank with confidence. One of them has opposed spins and no net moment, and the values are for another.", "This is the lowest state found from 16 collinear starts. The list's distances and energies, per Mn or V atom, are from rougher runs with fewer k-points, on the structure relaxed from parallel spins. With the two compared states relaxed and with the full k-points, the best other state lies 2.6 meV per Mn or V atom higher. The list leaves out further states, from +68 up.", "The minority spin has a gap of 0.37 eV, with the Fermi level within 0.05 eV of its lower edge."]}}